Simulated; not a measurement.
{"formula": "CuNbO3F", "space_group": "P-1", "property": "band gap and magnetic moments under pressure", "method": {"name": "r²SCAN, from cells of slightly less and more volume with the shape and atoms relaxed, at 0 K", "program": "dft", "known_error": "In our tests of r²SCAN on nine mostly stiff crystals without moments, the gap's dE/d ln V was on average 1.0 eV from the measured one and its dE/dP 7 meV per GPa, though a soft crystal's error per GPa can be many times that, and those tests say nothing of a magnet's slopes."}, "notes": ["The remaining notes are on the crystal's structure and ground state.", "r²SCAN can choose the wrong magnetic order, or give one to a crystal that really has none."], "caution": "Some of these results are doubtful; see the notes after them.", "values": {"gap_slope_with_pressure_meV_per_GPa": -5.8, "gap_slope_with_log_volume_eV": 0.4, "least_direct_gap_slope_with_log_volume_eV": 0.4, "log_moment_slope_with_log_volume": 0.03, "hydrostatic_bulk_modulus_GPa": 68.2}, "structure": {"cell": {"a": 3.779, "b": 6.622, "c": 6.593, "alpha": 66.78, "beta": 86.76, "gamma": 81.32}, "sites": [["Cu", "2i", 0.2133, 0.3551, 0.1914], ["Nb", "2i", 0.235, 0.164, 0.7798], ["O", "2i", 0.1759, 0.3954, 0.8879], ["O", "2i", 0.2212, 0.3078, 0.4893], ["O", "2i", 0.2517, 0.9179, 0.1457], ["F", "2i", 0.3332, 0.85, 0.7587]], "relaxed_in": "r²SCAN", "starting_structure": "a measured one from the Crystallography Open Database"}, "ground_state": {"method": "r²SCAN", "program": "dft", "energy_above_hull_meV_per_atom": 27, "band_gap_eV": 1.75, "magnetic_order": "antiferromagnetic"}, "notes_on_the_results": {"notes": ["With 2% less and more volume (steps of 0.02 in ln V), and the shape and atoms relaxed, in the same magnetic order, the pressure changes by +1.47 and −1.26 GPa, which is a bulk modulus of 68.2 GPa. Each 1% of volume changes a by 0.23%, b by 0.64% and c by 0.02%, and the angles too.", "The r²SCAN gap changes by −12 meV when squeezed and by +4 meV when stretched, so dE/d ln V is 0.40 eV and dE/dP is −5.8 meV per GPa. The two sides differ, so that slope is rough.", "The least direct gap changes by −10 meV when squeezed and by +6 meV when stretched, so its dE/d ln V is 0.40 eV and its dE/dP is −5.8 meV per GPa.", "The integral of the spin density's size, which is 0.17 μB per atom, changes by −0.10% when squeezed and by +0.01% when stretched, so d ln m/d ln V is 0.03.", "A slope of under 1 eV in the volume is within the method's error, so even its sign is unsure.", "The remaining notes are on the crystal's structure and ground state.", "Without a U, the gap in r²SCAN of a compound with moments on an open d shell can be several times too narrow."]}, "run_times": {"this_property": ["r²SCAN relaxation in a fixed cell, 9 runs (24 atoms, 144 k-points, spin-polarised): from 3.1 min (6 steps) to 6.2 min (7 steps) on 16 vCPUs (AMD EPYC), summing to 42 min.", "r²SCAN single point with band energies, 3 runs (24 atoms, 144 k-points, bands at 38 k-points, spin-polarised): 65 to 67 s each on 16 vCPUs (AMD EPYC), summing to 3.3 min.", "Together these used 12 vCPU-hours."]}}